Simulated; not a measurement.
{"subject": "A step of wet etching: the Si–N bond of Si(NH₂)(OH)₂–NHSiH₃, attacked in water by HF with HCl, with 3 further water molecules", "context": "The cluster is a free molecule that stands for one site of silicon nitride, with no lattice to hold it. The etchant is met in HF–HCl cleans. Clusters and etchants are crossed systematically, so this needn't be a workable etch, and one step's rate isn't a film's etch rate.", "cluster_smiles": "N[Si:1](O)(O)[NH:2][SiH3]", "etchant_smiles": "[FH:3].Cl", "numbered_atoms": "1 is the centre, 2 leaves it, and 3 or an atom like it attacks. Protons on N, O, S and halogens are free to move, so the names are of the starting forms.", "total_charge": 0, "method": {"search": "A learned potential (OrbMol-v2), with a correction for the solvent that we fitted to DFT, searched at random for the complexes, intermediates and saddles, with protons passing directly or by way of the other molecules. It kept only paths on which the named etchant breaks the named bond, though a water may bind the centre too, and which leave the cluster's other bonds whole. So an attack by another of the molecules, on another bond or on a capping group may be faster. Most of that search ran on a quicker network that we taught to copy the potential, which then refined the lowest. All structures are closed shells, so no path by way of radicals, or of the solid's own electrons and holes, was searched.", "structures_and_vibrations": "B3LYP-D4 in PySCF, in a C-PCM continuum of water with SMD's radii (but at least 2 Å for metals), then converged the lowest candidates, followed each saddle downhill to both its ends by relaxations in short steps, and gave the vibrations, by differences of its forces. Its basis is def2-SVP on H to F, and def2-TZVP on heavier atoms without the main groups' f functions, with diffuse functions on N, chalcogens and halogens. Every structure, vibration and energy here is from DFT or beyond. ", "energies": "Final energies are single points by PySCF, in the def2-TZVPD basis with density fitting, in SMD's continuum of water at 25 °C, with SMD18's radii for Br and I and at least 2 Å for each metal. Elements past Kr have def2's scalar-relativistic core potentials, and there is no other relativity, no spin–orbit coupling and no counterpoise correction. The second continuum is C-PCM, with 1.2 times the van der Waals radii (1.32 Å for H, and at least 2.4 Å for metals) and no surface tensions. The values in a vacuum are on the same structures. There most ions with two or more negative charges don't bind their last electrons, which only the basis holds in. CCSD(T) is a composite estimate of its basis limit in a vacuum, with ωB97M-V's solvation energy added: Hartree–Fock in quadruple zeta, MP2's correlation extrapolated from triple and quadruple zeta (both by PySCF), and Psi4's DLPNO-CCSD(T) less its local MP2 in triple zeta, with its normal cut-offs, but for a tight one on pairs and looser ones on triples. The bases are jun-cc-pV(n+d)Z for H, B to F and Al to Cl, cc-pwCVnZ for the d block, and aug-cc-pwCVnZ less its highest diffuse shell for the heavier p block, with core potentials from Cu on. The d block's outer cores and the heavier p block's d shells are correlated, and other cores are frozen. On 14 small reactions of ours, the local approximation was 0.014 eV (0.6% of their mean size) from canonical CCSD(T) on average, and at most 0.04 eV (3%), and bound every complex a little too weakly.", "charges_and_bond_orders": "Charges, Wiberg's bond orders (both in intrinsic atomic orbitals) and frontier levels are ωB97M-V's in SMD. Atoms are numbered by their lines in that point's own structure, and angles are in degrees.", "free_energies": "A free energy adds to each method's energy the zero-point and thermal terms of a rigid rotor and harmonic oscillator, with Grimme's free-rotor entropy for soft modes, at 1 mol/L. Each state is the lowest arrangement that was found for it, with no symmetry number or entropy of conformers, so values are for one bond. Changes of conformer and of hydrogen bonds, the moves of protons away from an intermediate's centre or within the reactants' and products' complexes, and a metal's uptake of water are all taken to be fast.", "barriers_and_rates": "The barrier is the largest rise in free energy along the path, from the separate reactants, their complex, or any intermediate that is reached before that rise's top. B3LYP-D4, with estimated thermal terms, judges which minima off the path are so reached. But where such a minimum seemed deep enough to raise the barrier, and its way in lay within about 30 kJ/mol of that top, ωB97M-V at 25 °C settles it for all methods. Every method's barrier is along the path that is lowest by ωB97M-V, which needn't be its own lowest. Rates are Eyring's, with no tunnelling or recrossing. The continuum is that of pure water at 25 °C at every temperature, which is a rough stand-in for a hot or concentrated bath, and its own entropy is counted in the energy. Bringing molecules together costs a gas's entropy here, so a barrier from the separate reactants probably grows too fast with temperature, by roughly 15 kJ/mol in 100 K, and these rates give no reliable activation energy."}, "known_errors": "These calculations missed their check against measurements, in every method. On 31 measured rates of molecules in water, ωB97M-V's barriers are 13 kJ/mol (17%) off on average, which is over a hundredfold in rate. It orders 49 of 53 clearly different pairs of molecules' rates rightly, but its differences are about as far off as the measured ones are large. Against 19 etch rates of Si, Ge and their compounds, each taken as one site's barrier, it's 27 kJ/mol (30%) off, and orders only 16 of 21 clear pairs rightly, so it doesn't predict selectivities. Its 22 activation energies are 30 kJ/mol (51%) too low on average. No molecule tested an oxidation, fluoride's attack on Si, or any bond of Si or Ge but Si–O, and nothing tested HfO₂, ZrO₂, a low-k film or any III–V compound but AlN. For Si–N bonds, ωB97M-V's barriers are 38 kJ/mol (40%) too low on average against six etch rates of silicon nitride, and they wrongly make it faster than silica in dilute HF. In our own tests, three new searches in place of the one, with an earlier and less thorough way of following them up, moved 102 barriers by 4 kJ/mol (6%) on average, 13 of them by over 10, and by at most 26. Converging and vibrating the structures again in a triple-zeta basis on every atom moved 21 smaller cases' barriers by 1.2 kJ/mol (1.4%) on average, and by at most 4. The forces leave out the grid's response. Adding it, on a finer grid, moved 34 structures' free energies by 0.3 kJ/mol on average (0.4% of a typical barrier), and by at most 3.", "separate_reactants": {"about": "The zero of every level is the cluster alone at 1 mol/L, and the etchant together with its waters at 1 mol/L, each in the continuum. That leaves out the coming together of Cl⁻, H₃O⁺ and HF from a dilute bath, whose free energy is +45 kJ/mol by ωB97M-V at 1 mol/L, from three waters round each.", "cluster": {"centre": "Si2", "centre's_charge": 1.86, "centre's_neighbours": [{"atoms": "Si2–N5", "group": "NH(Si), which leaves", "length_ang": 1.712, "bond_order": 0.77, "charge": -1.21, "hydrogen_bonds_accepted": 0}, {"atoms": "Si2–N1", "group": "NH₂", "length_ang": 1.702, "bond_order": 0.82, "charge": -1.06, "hydrogen_bonds_accepted": 0, "angle_from_the_leaving_atom": 106}, {"atoms": "Si2–O3", "group": "OH", "length_ang": 1.654, "bond_order": 0.73, "charge": -0.92, "hydrogen_bonds_accepted": 0, "angle_from_the_leaving_atom": 109}, {"atoms": "Si2–O4", "group": "OH", "length_ang": 1.652, "bond_order": 0.73, "charge": -0.92, "hydrogen_bonds_accepted": 0, "angle_from_the_leaving_atom": 116}], "highest_filled_eV": -9.801, "lowest_empty_eV": 0.714}, "etchant_with_its_waters": {"molecules": "Cl⁻ + HF + H₃O⁺ + 2 H₂O", "highest_filled_eV": -9.801, "imaginary_modes_counted_as_real_per_cm": ["38i"]}}, "mechanism": "associative: the centre takes a new group, and the bond breaks afterwards", "lowest_path_found": [{"point": "the reactants' complex", "molecules": "Si₂H₉N₂O₂⁺ + HF + Cl⁻ + 3 H₂O", "free_energy_at_25_C_kJ_per_mol": {"ωB97M-V": -32.7, "PBE0-D3(BJ)": -34.7, "r²SCAN-D4": -34.7, "LC-ωPBE-D3(BJ)": -30.7, "ωB97M-V in C-PCM": -36.4}, "energy_without_thermal_terms_by_ωB97M-V_kJ_per_mol": -103.9, "centre": "Si2", "centre's_charge": 1.89, "centre's_neighbours": [{"atoms": "Si2–N5", "group": "NH(Si), which leaves", "length_ang": 1.687, "bond_order": 0.84, "charge": -1.2, "hydrogen_bonds_accepted": 0}, {"atoms": "Si2–N1", "group": "NH₃", "length_ang": 1.844, "bond_order": 0.53, "charge": -0.8, "hydrogen_bonds_accepted": 0, "angle_from_the_leaving_atom": 108}, {"atoms": "Si2–O3", "group": "OH", "length_ang": 1.618, "bond_order": 0.8, "charge": -0.92, "hydrogen_bonds_accepted": 0, "angle_from_the_leaving_atom": 108}, {"atoms": "Si2–O4", "group": "OH", "length_ang": 1.615, "bond_order": 0.83, "charge": -0.92, "hydrogen_bonds_accepted": 0, "angle_from_the_leaving_atom": 113}]}, {"point": "saddle 1", "what": "Between the two ends of its descents, Si2–F7 forms and H23 moves from F7 to O10.", "unstable_mode_per_cm": "181i", "that_mode_mostly_changes": ["Si2–F7", "F7–H23", "O10–H23"], "free_energy_at_25_C_kJ_per_mol": {"ωB97M-V": -19.7, "PBE0-D3(BJ)": -13.6, "r²SCAN-D4": -18.5, "LC-ωPBE-D3(BJ)": -15.6, "ωB97M-V in C-PCM": -18.8}, "energy_without_thermal_terms_by_ωB97M-V_kJ_per_mol": -90.4, "centre": "Si2", "centre's_charge": 1.86, "centre's_neighbours": [{"atoms": "Si2–N5", "group": "NH(Si), which leaves", "length_ang": 1.7, "bond_order": 0.81, "charge": -1.19, "hydrogen_bonds_accepted": 0}, {"atoms": "Si2–N1", "group": "NH₃", "length_ang": 1.859, "bond_order": 0.53, "charge": -0.79, "hydrogen_bonds_accepted": 0, "angle_from_the_leaving_atom": 99}, {"atoms": "Si2–O3", "group": "OH", "length_ang": 1.629, "bond_order": 0.77, "charge": -0.92, "hydrogen_bonds_accepted": 0, "angle_from_the_leaving_atom": 120}, {"atoms": "Si2–O4", "group": "OH", "length_ang": 1.637, "bond_order": 0.77, "charge": -0.91, "hydrogen_bonds_accepted": 0, "angle_from_the_leaving_atom": 121}, {"atoms": "Si2–F7", "group": "F", "length_ang": 2.368, "bond_order": 0.14, "charge": -0.58, "hydrogen_bonds_accepted": 1, "angle_from_the_leaving_atom": 80}], "other_changing_bonds": [{"atoms": "F7–H23", "length_ang": 1.175, "bond_order": 0.37}, {"atoms": "O10–H23", "length_ang": 1.172, "bond_order": 0.45}]}, {"point": "intermediate 1", "what": "an adduct", "molecules": "Si₂H₉N₂O₂F + Cl⁻ + H₃O⁺ + 2 H₂O", "free_energy_at_25_C_kJ_per_mol": {"ωB97M-V": -51.5, "PBE0-D3(BJ)": -45.6, "r²SCAN-D4": -52.3, "LC-ωPBE-D3(BJ)": -46.5, "ωB97M-V in C-PCM": -51.5}, "energy_without_thermal_terms_by_ωB97M-V_kJ_per_mol": -140.5, "centre": "Si2", "centre's_charge": 1.85, "centre's_neighbours": [{"atoms": "Si2–N5", "group": "NH(Si), which leaves", "length_ang": 1.723, "bond_order": 0.78, "charge": -1.19, "hydrogen_bonds_accepted": 0}, {"atoms": "Si2–N1", "group": "NH₃", "length_ang": 1.976, "bond_order": 0.42, "charge": -0.77, "hydrogen_bonds_accepted": 0, "angle_from_the_leaving_atom": 91}, {"atoms": "Si2–O3", "group": "OH", "length_ang": 1.683, "bond_order": 0.67, "charge": -0.87, "hydrogen_bonds_accepted": 1, "angle_from_the_leaving_atom": 122}, {"atoms": "Si2–O4", "group": "OH", "length_ang": 1.688, "bond_order": 0.67, "charge": -0.89, "hydrogen_bonds_accepted": 1, "angle_from_the_leaving_atom": 123}, {"atoms": "Si2–F7", "group": "F", "length_ang": 1.706, "bond_order": 0.5, "charge": -0.63, "hydrogen_bonds_accepted": 0, "angle_from_the_leaving_atom": 91}]}, {"point": "saddle 2", "what": "Between the two ends of its descents, H26 moves from O9 to N5.", "unstable_mode_per_cm": "866i", "that_mode_mostly_changes": ["N5–H26", "O9–H26"], "free_energy_at_25_C_kJ_per_mol": {"ωB97M-V": -51.6, "PBE0-D3(BJ)": -50.9, "r²SCAN-D4": -57.4, "LC-ωPBE-D3(BJ)": -50.5, "ωB97M-V in C-PCM": -55.1}, "energy_without_thermal_terms_by_ωB97M-V_kJ_per_mol": -133.1, "note": "By ωB97M-V, with the thermal terms, it lies under a neighbouring minimum, and so is no barrier from that side.", "centre": "Si2", "centre's_charge": 1.87, "centre's_neighbours": [{"atoms": "Si2–N5", "group": "NH(Si), which leaves", "length_ang": 1.805, "bond_order": 0.61, "charge": -1.08, "hydrogen_bonds_accepted": 1}, {"atoms": "Si2–N1", "group": "NH₃", "length_ang": 1.973, "bond_order": 0.44, "charge": -0.78, "hydrogen_bonds_accepted": 0, "angle_from_the_leaving_atom": 89}, {"atoms": "Si2–O3", "group": "OH", "length_ang": 1.656, "bond_order": 0.74, "charge": -0.9, "hydrogen_bonds_accepted": 1, "angle_from_the_leaving_atom": 117}, {"atoms": "Si2–O4", "group": "OH", "length_ang": 1.662, "bond_order": 0.74, "charge": -0.91, "hydrogen_bonds_accepted": 0, "angle_from_the_leaving_atom": 120}, {"atoms": "Si2–F7", "group": "F", "length_ang": 1.703, "bond_order": 0.5, "charge": -0.63, "hydrogen_bonds_accepted": 0, "angle_from_the_leaving_atom": 90}], "other_changing_bonds": [{"atoms": "N5–H26", "length_ang": 1.347, "bond_order": 0.38}, {"atoms": "O9–H26", "length_ang": 1.185, "bond_order": 0.45}]}, {"point": "intermediate 2", "what": "an adduct", "molecules": "Si₂H₁₀N₂O₂F⁺ + Cl⁻ + 3 H₂O", "free_energy_at_25_C_kJ_per_mol": {"ωB97M-V": -87.5, "PBE0-D3(BJ)": -76.4, "r²SCAN-D4": -81.8, "LC-ωPBE-D3(BJ)": -81.5, "ωB97M-V in C-PCM": -92.6}, "energy_without_thermal_terms_by_ωB97M-V_kJ_per_mol": -173.4, "centre": "Si2", "centre's_charge": 1.89, "centre's_neighbours": [{"atoms": "Si2–N5", "group": "NH₂(Si), which leaves", "length_ang": 1.955, "bond_order": 0.47, "charge": -0.94, "hydrogen_bonds_accepted": 0}, {"atoms": "Si2–N1", "group": "NH₃", "length_ang": 1.936, "bond_order": 0.46, "charge": -0.76, "hydrogen_bonds_accepted": 0, "angle_from_the_leaving_atom": 173}, {"atoms": "Si2–O3", "group": "OH", "length_ang": 1.638, "bond_order": 0.77, "charge": -0.94, "hydrogen_bonds_accepted": 0, "angle_from_the_leaving_atom": 95}, {"atoms": "Si2–O4", "group": "OH", "length_ang": 1.637, "bond_order": 0.78, "charge": -0.94, "hydrogen_bonds_accepted": 0, "angle_from_the_leaving_atom": 94}, {"atoms": "Si2–F7", "group": "F", "length_ang": 1.648, "bond_order": 0.56, "charge": -0.6, "hydrogen_bonds_accepted": 0, "angle_from_the_leaving_atom": 86}]}, {"point": "held point 1", "what": "No lower saddle was found for this part, in which Si2–N5 breaks. In its place this is the structure relaxed with Si2–N5 held apart, from which DFT falls to the bonded side when it's let go.", "force_left_on_that_bond_eV_per_ang": 0.07, "free_energy_at_25_C_kJ_per_mol": {"ωB97M-V": -62.8, "PBE0-D3(BJ)": -56.3, "r²SCAN-D4": -62.4, "LC-ωPBE-D3(BJ)": -54.8, "ωB97M-V in C-PCM": -70.8}, "energy_without_thermal_terms_by_ωB97M-V_kJ_per_mol": -127.3, "centre": "Si2", "centre's_charge": 1.99, "centre's_neighbours": [{"atoms": "Si2–N5", "group": "NH₂(Si), which leaves", "length_ang": 3.418, "bond_order": 0, "charge": -1.04, "hydrogen_bonds_accepted": 0}, {"atoms": "Si2–N1", "group": "NH₃", "length_ang": 1.817, "bond_order": 0.56, "charge": -0.81, "hydrogen_bonds_accepted": 0, "angle_from_the_leaving_atom": 174}, {"atoms": "Si2–O3", "group": "OH", "length_ang": 1.593, "bond_order": 0.85, "charge": -0.93, "hydrogen_bonds_accepted": 0, "angle_from_the_leaving_atom": 72}, {"atoms": "Si2–O4", "group": "OH", "length_ang": 1.591, "bond_order": 0.85, "charge": -0.93, "hydrogen_bonds_accepted": 0, "angle_from_the_leaving_atom": 79}, {"atoms": "Si2–F7", "group": "F", "length_ang": 1.6, "bond_order": 0.64, "charge": -0.58, "hydrogen_bonds_accepted": 0, "angle_from_the_leaving_atom": 78}]}, {"point": "the products' complex", "molecules": "SiH₆NO₃F + SiH₆N⁺ + Cl⁻ + 2 H₂O", "free_energy_at_25_C_kJ_per_mol": {"ωB97M-V": -113.0, "PBE0-D3(BJ)": -102.5, "r²SCAN-D4": -106.9, "LC-ωPBE-D3(BJ)": -107.5, "ωB97M-V in C-PCM": -120.9}, "energy_without_thermal_terms_by_ωB97M-V_kJ_per_mol": -200.3, "centre": "Si2", "centre's_charge": 1.91, "centre's_neighbours": [{"atoms": "Si2–N5", "group": "NH₃(Si), which leaves", "length_ang": 4.061, "bond_order": 0, "charge": -0.79, "hydrogen_bonds_accepted": 0}, {"atoms": "Si2–N1", "group": "NH₃", "length_ang": 1.927, "bond_order": 0.45, "charge": -0.77, "hydrogen_bonds_accepted": 0}, {"atoms": "Si2–O3", "group": "OH", "length_ang": 1.683, "bond_order": 0.67, "charge": -0.89, "hydrogen_bonds_accepted": 1}, {"atoms": "Si2–O4", "group": "OH", "length_ang": 1.675, "bond_order": 0.69, "charge": -0.89, "hydrogen_bonds_accepted": 1}, {"atoms": "Si2–F7", "group": "F", "length_ang": 1.713, "bond_order": 0.51, "charge": -0.65, "hydrogen_bonds_accepted": 0}, {"atoms": "Si2–O9", "group": "OH", "length_ang": 1.668, "bond_order": 0.71, "charge": -0.92, "hydrogen_bonds_accepted": 0}]}], "net_reaction": {"about": "That bond's reaction with the neutral reagent, between separate molecules in the continuum with no explicit water, each at 1 mol/L but for water, which is pure. Against eight measured equilibria, ωB97M-V's net reactions are 28 kJ/mol (109%) too favourable for the four in which HF replaces a borate's OH, and 6 (47%) off on average for the rest. Against the NBS tables (Wagman et al., J. Phys. Chem. Ref. Data 11, Suppl. 2, 1982), ωB97M-V in SMD hydrates a lone HF 14 kJ/mol (43%) too weakly, and a water 4 kJ/mol (16%) too strongly, which by itself makes the side with HF too high.", "smiles": "F + N[Si](O)(O)N[SiH3] >> N[SiH3] + N[Si](O)(O)F", "free_energy_at_25_C_kJ_per_mol": {"ωB97M-V": -77.0, "PBE0-D3(BJ)": -72.2, "r²SCAN-D4": -81.1, "LC-ωPBE-D3(BJ)": -72.1, "CCSD(T)": -75.2, "ωB97M-V in C-PCM": -79.0}, "energy_without_thermal_terms_by_ωB97M-V_kJ_per_mol": -68.4}, "other_saddles_or_held_points": {"about": "These are the structures' own B3LYP-D4 energies, with no thermal terms, above the reactants' complex. None is on the paths above.", "list": [{"between": ["an adduct", "an adduct"], "is_a_saddle": true, "energy_kJ_per_mol": -11.6, "changing_bonds_ang": ["O–H 1.20", "O–H 1.21"]}, {"between": ["intermediate 2", "an adduct"], "is_a_saddle": true, "energy_kJ_per_mol": 0.5, "changing_bonds_ang": ["Si–O 2.91"]}, {"between": ["the products' complex", "an adduct"], "is_a_saddle": true, "energy_kJ_per_mol": 9.3, "changing_bonds_ang": ["Si–N 2.79"]}, {"between": ["the products' complex", "an adduct"], "is_a_saddle": true, "energy_kJ_per_mol": 19.0, "changing_bonds_ang": ["Si–N 3.08"]}]}, "starts_in_the_search": 10200, "doubts": ["Some of these results are doubtful; see the notes after them."], "series": ["Si–NHSiH₃, with NH₂ or OH on the centre, in which what changes is the number of OH groups on the centre", "Si(NH₂)(OH)₂–NHSiH₃ with each etchant"], "structures_ang": {"the separate cluster": ["N 1.125 -1.254 0.279", "Si 0.935 0.319 -0.343", "O 1.594 0.679 -1.817", "O 1.819 1.352 0.594", "N -0.753 0.600 -0.397", "Si -1.995 -0.100 0.591", "H 2.022 -1.561 0.650", "H 0.606 -2.039 -0.111", "H 1.221 0.232 -2.591", "H 1.634 1.355 1.545", "H -1.071 1.319 -1.048", "H -1.664 -0.005 2.036", "H -2.218 -1.538 0.284", "H -3.253 0.641 0.328"], "the reactants' complex": ["N -1.205 -0.594 -0.276", "Si -0.569 0.461 1.097", "O 0.782 1.138 0.517", "O -0.411 -0.551 2.346", "N -1.693 1.689 1.374", "Si -1.610 3.383 0.971", "F 0.255 -3.081 -0.672", "Cl 3.376 -0.480 0.435", "O 0.034 0.319 -2.707", "O 1.319 -2.493 1.824", "O 1.713 -1.666 -1.877", "H -2.224 -0.719 -0.234", "H -0.977 -0.180 -1.203", "H 1.642 0.641 0.485", "H 0.214 -1.331 2.236", "H -2.543 1.411 1.870", "H -0.662 4.123 1.842", "H -1.172 3.556 -0.435", "H -2.970 3.942 1.152", "H 0.937 -2.449 -1.252", "H -0.792 -1.545 -0.291", "H -0.332 0.223 -3.601", "H 0.404 1.216 -2.677", "H 2.073 -1.954 1.494", "H 0.938 -2.877 1.006", "H 1.162 -0.919 -2.230", "H 2.312 -1.262 -1.194"], "saddle 1": ["N -2.428 -0.472 1.277", "Si -1.401 -0.130 -0.233", "O -0.942 1.407 0.046", "O -2.634 -0.206 -1.307", "N -0.273 -1.394 -0.087", "Si 0.936 -2.043 -1.156", "F -0.242 0.125 -2.283", "Cl 1.176 1.906 2.227", "O 2.945 1.501 -0.299", "O 1.363 1.837 -2.318", "O -0.625 -0.360 3.467", "H -3.156 0.241 1.408", "H -1.837 -0.466 2.143", "H -0.109 -1.178 3.542", "H -2.374 -0.072 -2.231", "H -0.332 -1.910 0.793", "H 1.495 -3.209 -0.418", "H 2.060 -1.118 -1.431", "H 0.389 -2.546 -2.438", "H 0.928 2.700 -2.215", "H -2.910 -1.379 1.245", "H 2.420 1.584 0.537", "H 0.548 0.995 -2.295", "H -0.239 1.578 0.723", "H 1.982 1.720 -1.515", "H 3.245 0.577 -0.316", "H 0.015 0.311 3.133"], "intermediate 1": ["N -1.663 -0.292 1.231", "Si -0.113 -0.994 0.226", "O 0.666 0.435 0.652", "O -1.113 -0.883 -1.130", "N -0.068 -2.390 1.234", "Si 1.038 -3.717 1.111", "F 1.203 -1.566 -0.696", "Cl 3.518 1.324 -0.152", "O -0.349 2.683 -0.105", "O 1.749 3.602 -1.229", "O -2.011 1.642 -1.759", "H -1.998 0.600 0.853", "H -1.443 -0.125 2.218", "H -1.792 0.692 -1.589", "H -0.706 -1.222 -1.941", "H -0.745 -2.475 1.991", "H 0.685 -4.669 2.197", "H 2.456 -3.315 1.294", "H 0.939 -4.441 -0.183", "H 2.392 2.895 -0.949", "H -2.463 -0.933 1.207", "H 0.037 1.816 0.278", "H 0.441 3.112 -0.614", "H 1.607 0.554 0.360", "H 1.726 3.558 -2.199", "H -1.050 2.369 -0.787", "H -2.945 1.743 -1.519"], "saddle 2": ["N -1.680 0.475 1.022", "Si -1.083 -0.233 -0.720", "O -0.318 1.192 -1.081", "O -2.695 -0.494 -1.031", "N -0.123 -1.483 0.158", "Si 0.310 -3.006 -0.662", "F -0.580 -0.903 -2.203", "Cl 0.900 1.550 2.971", "O 2.031 -0.372 0.894", "O -0.070 3.314 0.564", "O 2.429 1.083 -1.259", "H -2.268 1.306 0.898", "H -0.916 0.753 1.661", "H 2.325 0.185 0.104", "H -2.879 -0.907 -1.887", "H -0.510 -1.697 1.084", "H 0.759 -3.921 0.415", "H 1.427 -2.759 -1.595", "H -0.849 -3.605 -1.357", "H 2.761 0.577 -2.017", "H -2.259 -0.202 1.531", "H 1.757 0.273 1.610", "H 0.258 2.883 1.389", "H -0.883 3.771 0.827", "H -0.330 1.965 -0.460", "H 1.032 -0.903 0.539", "H 1.454 1.156 -1.396"], "intermediate 2": ["N -0.648 0.368 3.263", "Si -0.165 0.206 1.395", "O -0.431 1.814 1.227", "O -1.339 -0.921 1.224", "N 0.535 -0.027 -0.414", "Si 2.148 0.688 -0.802", "F 1.319 -0.279 1.920", "Cl -1.653 0.635 -2.819", "O 0.700 -2.885 -1.111", "O -1.977 -2.045 -1.150", "O -0.627 3.063 -1.149", "H -0.568 -0.522 3.766", "H -0.059 1.044 3.761", "H 1.227 -3.111 -1.893", "H -1.568 -1.320 0.342", "H -0.167 0.286 -1.114", "H 2.317 1.930 -0.025", "H 2.172 0.970 -2.253", "H 3.165 -0.319 -0.444", "H -0.965 2.383 -1.781", "H -1.616 0.683 3.376", "H -1.110 -2.483 -1.287", "H 0.613 -1.048 -0.592", "H -0.436 2.260 0.341", "H -1.956 -1.267 -1.753", "H 0.938 -3.549 -0.445", "H 0.152 3.448 -1.579"], "held point 1": ["N 0.158 0.634 2.944", "Si 0.856 0.143 1.340", "O 0.756 1.479 0.478", "O 0.112 -1.195 0.905", "N 2.288 -0.464 -1.704", "Si 2.001 -2.130 -2.008", "F 2.364 -0.207 1.744", "Cl -3.157 1.484 -0.738", "O -2.474 1.269 2.338", "O -1.905 -1.359 -0.694", "O -0.269 1.611 -1.903", "H 0.195 -0.111 3.652", "H 0.618 1.458 3.354", "H -3.098 0.603 2.666", "H -0.673 -1.237 0.262", "H 3.237 -0.100 -1.639", "H 2.548 -2.950 -0.896", "H 2.611 -2.661 -3.263", "H 0.534 -2.324 -2.107", "H -0.095 2.457 -2.344", "H -0.860 0.885 2.801", "H -1.584 -1.545 -1.591", "H 1.656 0.234 -2.091", "H 0.417 1.524 -0.473", "H -2.348 -0.476 -0.755", "H -2.664 1.338 1.372", "H -1.225 1.640 -1.648"], "the products' complex": ["N -0.600 0.814 0.433", "Si -1.757 -0.627 -0.115", "O -0.708 -1.681 0.671", "O -1.443 -0.192 -1.702", "N 2.090 -1.694 0.627", "Si 2.659 -1.297 2.315", "F -2.782 -1.912 -0.597", "Cl 2.568 1.030 -0.842", "O -2.965 0.132 0.749", "O 0.122 1.856 -2.716", "O -1.210 3.447 -0.869", "H 0.359 0.758 0.054", "H -0.510 0.850 1.453", "H -0.744 2.989 -1.610", "H -1.891 -0.740 -2.364", "H 2.332 -0.904 -0.026", "H 4.112 -1.072 2.221", "H 2.315 -2.464 3.148", "H 1.912 -0.085 2.696", "H 1.042 -1.778 0.591", "H -0.961 1.733 0.132", "H -3.817 -0.328 0.734", "H 2.491 -2.560 0.242", "H -0.999 -2.606 0.653", "H 0.958 1.668 -2.234", "H -0.454 1.100 -2.460", "H -2.119 3.565 -1.183"]}, "notes_on_the_results": {"doubts": ["The highest point of the climb is held point 1, and no saddle, so the barrier is only a rough one."]}, "run_times": ["search by a learned potential (OrbMol-v2) plus a model of solvation (27 atoms): 636 s on 32 vCPUs (AMD EPYC).", "convergence of saddles, with the descents to their ends, by B3LYP-D4 in C-PCM water, in PySCF, 7 runs (27 atoms): 331 to 727 s each on 8 vCPUs (AMD EPYC, Intel Xeon).", "relaxation of the lowest candidates by B3LYP-D4 in C-PCM water, in PySCF, 4 runs (27 atoms): 372 to 522 s each on 8 vCPUs (AMD EPYC, Intel Xeon).", "vibrations by B3LYP-D4 in C-PCM water, in PySCF, 8 runs (14 to 27 atoms): 113 to 1,204 s each on 16 vCPUs (AMD EPYC, Intel Xeon).", "def2-TZVPD single points in PySCF, in four functionals in SMD water, and in ωB97M-V also in C-PCM and a vacuum, 16 runs (2 to 27 atoms): 11 to 1,097 s each on 4 vCPUs (AMD EPYC, Intel Xeon).", "search by a learned potential (OrbMol-v2) plus a model of solvation, 5 runs (13 to 27 atoms): 58 to 1,192 s each on 16 vCPUs (AMD EPYC, Intel Xeon).", "relaxed scan of a bond by B3LYP-D4 in C-PCM water, in PySCF (27 atoms): 699 s on 8 vCPUs (Intel Xeon).", "relaxation of the lowest candidates by B3LYP-D4 in C-PCM water, in PySCF, 10 runs (2 to 14 atoms): 12 to 258 s each on 4 vCPUs (AMD EPYC).", "vibrations by B3LYP-D4 in C-PCM water, in PySCF, 5 runs (2 to 13 atoms): 7 to 188 s each on 4 vCPUs (AMD EPYC).", "search by a learned potential (OrbMol-v2) plus a model of solvation, 3 runs (2 to 9 atoms): 11 to 216 s each on 4 vCPUs (AMD EPYC)."]}